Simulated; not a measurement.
{"formula": "K2Mg2SbP", "space_group": "P4mm", "property": "band gap", "method": {"name": "HSE06, without phonons or spin–orbit coupling, but for the values that name the coupling", "program": "dft", "known_error": "In our tests on 150 semiconductors to which it gave 1 to 4 eV, HSE06 missed the measured gap by 0.3 eV on average, and was up to about 1 eV too narrow in ionic ones."}, "notes": ["The change that spin–orbit coupling makes to the gap is from HSE06 made self-consistent with it.", "In our tests on 16 gaps under 4 eV, HSE06 with the coupling was 0.2 eV narrower than measured on average, and it can be 1 eV narrower in an ionic crystal."], "values": {"band_gap_eV": 1.87, "gap_type": "indirect", "valence_top_at": "Z", "conduction_bottom_at": "Γ", "least_direct_gap_eV": 1.9, "least_direct_gap_at": "Γ", "band_gap_with_spin_orbit_eV": 1.71, "gap_type_with_spin_orbit": "indirect, but nearly direct", "least_direct_gap_with_spin_orbit_eV": 1.74}, "structure": {"cell": {"a": 4.612, "c": 7.885}, "sites": [["K", "1a", 0, 0, 0], ["K", "1b", 0.5, 0.5, 0.2832], ["Mg", "2c", 0.5, 0, 0.6631], ["Sb", "1a", 0, 0, 0.4489], ["P", "1b", 0.5, 0.5, 0.836]], "relaxed_in": "r²SCAN+rVV10", "starting_structure": "a calculated one from the Open Quantum Materials Database"}, "ground_state": {"method": "r²SCAN+rVV10", "program": "dft", "energy_above_hull_meV_per_atom": 29, "band_gap_eV": 1.68, "band_gap_with_spin_orbit_eV": 1.54, "magnetic_order": "none"}, "run_times": {"this_property": ["HSE06 single point with band energies (6 atoms, 75 k-points, bands at 5 k-points): 7 s on 16 vCPUs (AMD EPYC).", "HSE06 single point (6 atoms, 32 k-points): 11 s on 16 vCPUs (Intel Xeon).", "HSE06+SOC single point (6 atoms, 32 k-points): 60 s on 16 vCPUs (Intel Xeon).", "Together these used 21 vCPU-minutes."]}}